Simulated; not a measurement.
{"formula": "Y2ZrN3", "space_group": "P-3m1", "property": "phonon-limited electrical resistivity", "method": {"name": "Harmonic phonons and their coupling to the electrons by linear response in r²SCAN, without spin–orbit coupling, and then the Boltzmann equation, whose result our own script scales to the converged plasma energy", "program": "dft", "known_error": "In our tests it gave 0.35 to 1.6 times the measured resistivities of 37 compounds, and typically 0.85 times."}, "notes": ["The mesh of phonons stands for a supercell 14 Å wide. The electrons' smearing of 0.4 eV, with which the phonons were calculated, can hide a weak charge-density wave. For the sums over the Fermi surface, the phonons and their coupling were interpolated onto a much denser mesh.", "The resistivity that is given without an axis is the inverse of the conductivity's mean over directions, the mean free path is a mean too, and the plasma energy a root mean square.", "The wire is a square one along the best of three directions at right angles, whose walls scatter every electron diffusely. Wires in other directions may differ: in our two tests on cubic metals, they gave up to 7% more in NiAl, and about twice as much in ReO₃.", "In our tests on 20 superconductors, λ in r²SCAN was typically 1.5 times the value inferred from experiment."], "caution": "Some of these results are doubtful; see the notes after them.", "values": {"resistivity_300K_microohm_cm": 22, "resistivity_by_axis_300K_microohm_cm": {"a": 19, "c": 34}, "resistivity_rise_300K_percent_per_K": 0.46, "resistivity_77K_microohm_cm": 1.4, "resistivity_of_8nm_wire_along_best_of_three_axes_300K_microohm_cm": 37, "current_weighted_mean_free_path_300K_nm": 8.7, "drude_lifetime_300K_fs": 10, "electronic_thermal_conductivity_by_wiedemann_franz_300K_W_per_m_K": 33, "plasma_energy_eV": 4.7, "plasma_energy_by_axis_eV": {"a": 5.2, "c": 3.5}, "root_mean_square_fermi_speed_1e6_m_per_s": 0.79, "states_of_both_spins_at_fermi_level_per_eV_per_atom": 0.18, "electron_phonon_coupling_lambda": 0.42, "transport_electron_phonon_coupling": 0.51, "phonon_energy_below_which_half_of_the_transport_coupling_lies_meV": 49, "phonon_energy_below_which_half_of_the_resistivity_at_77K_lies_meV": 22}, "structure": {"cell": {"a": 3.366, "c": 8.322}, "sites": [["Y", "2d", "1/3", "2/3", 0.3306], ["Zr", "1a", 0, 0, 0], ["N", "1b", 0, 0, 0.5], ["N", "2d", "1/3", "2/3", 0.8487]], "relaxed_in": "r²SCAN", "starting_structure": "a calculated one from the Open Quantum Materials Database"}, "ground_state": {"method": "r²SCAN", "program": "dft", "energy_above_hull_meV_per_atom": 6, "magnetic_order": "none"}, "notes_on_the_results": {"notes": ["In μΩ cm, the resistivity is 1207 times the transport coupling, λ_tr, over the square of the plasma energy in eV, times 0.81 for how fully 300 K excites the phonons, and times 0.96 for the rest: the current favours the states that scatter least, and the bands change within kT of the Fermi level. The rise with temperature and the value at 77 K are by Ziman's formula, which at 77 K lay 10 to 80% above the full Boltzmann equation in our tests.", "The mean free path isn't scaled to the converged plasma energy, and its convergence with the mesh for the Fermi surface wasn't checked. With an eighth of the points on the mesh for the Fermi surface, the resistivity comes out 4% lower, and changes by up to 4% along single directions, and the wire's differs by 2%. The full mesh's density of states is within 3% of the converged one. The phonons' own mesh wasn't refined. At q = (0, 0, 0.5) and q = (0.5, 0, 0.5) in the reciprocal axes of the cell that is given, where a distortion would double the primitive cell, the phonons are merely interpolated, so an instability there could be missed."]}, "run_times": {"this_property": ["r²SCAN single point, 2 runs (6 atoms): 3 s (144 k-points) and 5 s (1,125 k-points) on 4 vCPUs (AMD EPYC).", "r²SCAN relaxation (6 atoms, 605 k-points, 2 steps): 8 s on 4 vCPUs (Intel Xeon 6975P-C).", "r²SCAN DFPT electron–phonon coupling with its ground state, Boltzmann resistivity and Eliashberg equations (6 atoms, 288 k-points, 36-point q-mesh, 7,776-point fine k- and q-mesh): 23 min on 60 vCPUs (Intel Xeon).", "Together these used 23 vCPU-hours."]}}